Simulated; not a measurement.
{"material": "P6/mmm ThIr₅(10-10) on P-6m2 MoP(10-10)", "family": "joints between two conductors", "design": {"substrate": "MoP", "film": "ThIr5", "fit": 1}, "method": "One abrupt interface between two stoichiometric slabs in vacuum, at 0 K, with the film strained to the substrate. Indices are on the axes of each space group's standard setting. Each crystal was relaxed beforehand in r²SCAN+rVV10 in VASP. The learned potential PET-MAD ranked its faces and endings, and with D3 chose the arrangement, and but for magnetic metals and some other magnets set the film's thinning and inner displacements and each slab's far face, which DFT holds as they are. r²SCAN+rVV10 in our DFT code (PAW, 480 eV, dipole correction) relaxed up to 6 Å on each side of the interface, and the same atoms of each slab alone, for up to three pairs of endings. The values are those of the pair with the highest work of separation less the cost of its two cuts, which is the potential's less what the bare slabs gain in DFT.", "check_against_measurements": {"summary": "The works were compared with published values for 30 pairs. The 6 pairs of solid elements, whose values rest on estimated surface energies, were 0.27 J/m² off (root mean square), but the 24 of a metal on a carbide, nitride or boride, mostly measured as liquid drops and then raised by 28% (the median by which the solid metals' calculated surface energies exceed their liquids' measured surface tensions), were 1.3 J/m² too high on average, and their differences hardly beat predicting none (1.15 against 1.26 J/m²). The work functions of 41 faces, nearly all of elements, were 0.31 eV off, and 0.11 eV too low on average. Works between other compounds, and the distance, are unchecked. About a fifth of the library was added after this comparison: most of its magnets, ordered alloys and semimetals, every crystal of over 24 atoms, and those with Pr, Nd or a noble gas.", "properties": {"work of separation": {"bar": "missed, with an error in a change of 1.18 J/m², against a bar of 0.45 and 1.44 for predicting no change", "least_change_taken_as_resolved": "1.45 J/m²"}, "contact potential": {"bar": "missed, with an error in a change of 0.41 eV, against a bar of 0.30 and 0.82 for predicting no change", "least_change_taken_as_resolved": "0.45 eV"}}}, "warnings": ["Nothing tests how far the two crystals would react in time, or whether this interface could be grown. Other faces, endings or oxygen contents can give very different values."], "substrate": {"formula": "MoP", "space_group": "P-6m2", "lattice_lengths_A": [3.229, 3.229, 3.18], "face": "(10-10)", "cells_in_the_ending": 1, "outer_planes_before_relaxing": "P, Mo at 0.9 Å, P at 2.8 Å", "on_the_relaxed_bare_face": "each element's outermost atom lies at a depth of 0.0 Å for P and 1.0 Å for Mo", "bare_work_function_eV": 5.41}, "film": {"formula": "ThIr5", "space_group": "P6/mmm", "lattice_lengths_A": [5.281, 5.281, 4.333], "face": "(10-10)", "cells_in_the_ending": 1, "outer_planes_before_relaxing": "ThIr, Ir at 1.5 Å, Ir₂ at 2.3 Å", "on_the_relaxed_bare_face": "each element's outermost atom lies at a depth of 0.0 Å for Ir and 0.4 Å for Th", "note": "The lattice lengths are the unstrained crystal's, and the bare levels the strained film's.", "bare_work_function_eV": 3.45}, "fit": "3 cells of ThIr₅(10-10) on 7 of MoP(10-10), with [1-21-3] along [1-21-6], in 71.9 Å² and 124 atoms; the film is strained by +4.5% and +0.2% in the plane and −2.7% along its normal", "values": {"work_of_separation_J_per_m2": 3.8, "shortest_distance_across_A": 2.25, "contact_potential_eV": -1.97}, "standard_errors": {"work_of_separation_J_per_m2": 0.18, "contact_potential_eV": 1.11, "shortest_distance_across_A": 0.01}, "definitions": {"work_of_separation_J_per_m2": "The energy to part the interface into two relaxed slabs, with the film still strained.", "shortest_distance_across_A": "The shortest distance between an atom of the substrate and one of the film.", "contact_potential_eV": "The film's work function less the substrate's, on the bare faces that join.", "standard_errors": "Rough allowances for tied endings, a field in a slab, charge in r²SCAN's bands or a semimetal's gap on the k-mesh. They aren't statistical, and leave out the method's own error."}, "search": ["the learned potential PET-MAD, with D3's dispersion, relaxed 32 placings of 2 pairs of endings, and has a work of separation of 4.03 J/m² for this one", "MoP ends, before relaxing and in one cell of its face, in P, Mo at 0.9 Å, P at 2.8 Å", "ThIr₅ ends, before relaxing and in one cell of its face, in ThIr, Ir at 1.5 Å, Ir₂ at 2.3 Å"], "other_endings": ["in the same DFT with ThIr₅ ending in Ir, Ir₂ at 0.8 Å, Ir at 1.5 Å, which ranks 0.41 J/m² behind: contact potential +0.26 eV and work of separation 3.44 J/m², with a bare work function of 5.67 eV for ThIr₅ and Ir–P nearest across (its joined cell's furthest atom, of Ir, moved 0.60 Å)", "another pair of endings ties with the first, in this ranking or in the potential's alone, so its values could have come first"], "bonding": "shortest distance across 2.25 Å (Ir–P, the film's atom first); contacts within 1.17 times their covalent radii and 0.7 Å of both atoms' shortest: Ir–P 8.3 per nm² at 2.25–2.42 Å, Th–P 2.8 per nm² at 2.74 Å, Th–Mo 1.4 per nm² at 3.27 Å", "structure": {"cell_A": [[-6.36, 3.229, 0.0], [-3.18, -9.688, 0.0], [0.0, 0.0, 40.32]], "symbols": "Mo P Mo P Mo P Mo P Mo P Mo P Mo P Mo P Mo P Mo P Mo P Mo P Mo P Mo P Mo P Mo P Mo P Mo P Mo P Mo P Mo P Mo P Mo P Mo P Mo P Mo P Mo P Mo P Mo P Mo P Mo P Mo P Mo P Mo P Mo P Ir Ir Ir Ir Th Ir Ir Ir Ir Ir Th Ir Ir Ir Ir Ir Th Ir Ir Ir Ir Ir Th Ir Ir Ir Ir Ir Th Ir Ir Ir Ir Ir Th Ir Ir Ir Ir Ir Th Ir Ir Ir Ir Ir Th Ir Ir Ir Ir Ir Th Ir", "substrate_atoms": 70, "positions_from_the_learned_potential_A": [[-6.36, -3.23, 7.45], [-4.77, -4.85, 8.16], [-6.36, -4.84, 10.06], [-4.77, -6.46, 10.99], [-6.36, -3.23, 12.85], [-4.77, -4.84, 13.78], [-6.36, -4.85, 15.64], [-4.78, -6.45, 16.55], [-6.34, -6.43, 18.4], [-4.78, -4.85, 19.68], [-6.36, -0.0, 7.45], [-4.77, -1.62, 8.16], [-6.36, -1.62, 10.06], [-4.77, -3.23, 10.99], [-6.36, -0.0, 12.85], [-4.77, -1.61, 13.78], [-6.35, -1.61, 15.64], [-4.76, -3.24, 16.55], [-6.32, -3.29, 18.34], [-4.83, -1.55, 19.37], [-0.0, -0.0, 7.45], [-4.77, 1.61, 8.16], [-6.36, 1.61, 10.06], [-4.77, 0.0, 10.99], [-6.36, 3.23, 12.85], [-4.77, 1.61, 13.78], [-6.36, 1.61, 15.64], [-4.77, 0.0, 16.56], [-6.35, 0.08, 18.37], [-4.67, 1.65, 19.48], [-3.18, -3.23, 7.45], [-7.95, -1.62, 8.16], [-3.18, -4.84, 10.06], [-7.95, -3.23, 10.99], [-3.18, -3.23, 12.85], [-1.59, -4.84, 13.78], [-3.18, -4.84, 15.64], [-7.95, -3.23, 16.54], [-3.22, -6.39, 18.34], [-7.84, -1.65, 19.14], [-3.18, -0.0, 7.45], [-1.59, -1.62, 8.16], [-3.18, -1.62, 10.06], [-1.59, -3.23, 10.99], [-3.18, -0.0, 12.85], [-1.59, -1.61, 13.78], [-3.18, -1.62, 15.63], [-1.6, -3.22, 16.57], [-3.2, -3.26, 18.4], [-1.69, -1.66, 19.47], [-6.36, -6.46, 7.45], [-4.77, -8.08, 8.16], [-3.18, 1.61, 10.06], [-1.59, 0.0, 10.99], [-6.36, -6.46, 12.85], [-4.77, -8.07, 13.78], [-6.35, -8.07, 15.63], [-1.59, -0.01, 16.56], [-3.18, -0.0, 18.41], [-4.71, -8.14, 19.36], [-3.18, -6.46, 7.45], [-7.95, -4.85, 8.16], [-3.18, -8.07, 10.06], [-7.95, -6.46, 10.99], [-3.18, -6.46, 12.85], [-7.95, -4.84, 13.78], [-3.18, -8.08, 15.64], [-7.94, -6.47, 16.57], [-6.36, 3.15, 18.37], [-8.07, -4.8, 19.15], [-7.29, -6.13, 32.87], [-4.82, 1.16, 32.25], [-1.2, -2.66, 32.27], [-0.39, -0.18, 32.43], [-3.1, -0.32, 30.13], [-6.39, 1.68, 30.24], [-3.72, -9.13, 28.76], [-1.33, -1.9, 28.0], [-5.04, 1.87, 27.99], [-3.19, -0.01, 27.24], [-3.71, -9.07, 25.78], [-2.57, -2.14, 25.74], [-7.39, -5.38, 24.44], [-5.11, 1.9, 23.47], [-1.31, -1.92, 23.44], [-3.72, -9.15, 22.66], [-7.34, -5.52, 21.68], [-6.36, 1.61, 21.06], [-3.05, -0.75, 32.87], [-3.76, -3.15, 32.25], [-6.5, -3.74, 32.27], [-5.69, -1.26, 32.43], [-2.04, -4.62, 30.13], [-5.33, -2.62, 30.24], [-5.84, -0.52, 28.76], [-6.63, -2.97, 28.0], [-3.98, -2.43, 27.99], [-2.13, -4.32, 27.24], [-5.88, -0.55, 25.77], [-7.96, -3.23, 25.71], [-3.2, -0.01, 24.47], [-4.06, -2.34, 23.53], [-6.66, -2.95, 23.36], [-5.85, -0.56, 22.66], [-3.19, -0.02, 21.65], [-5.07, -2.95, 21.13], [-1.99, -5.05, 32.87], [-2.7, -7.45, 32.25], [-5.44, -8.04, 32.27], [-4.63, -5.57, 32.43], [-7.34, -5.7, 30.13], [-4.27, -6.93, 30.24], [-4.78, -4.82, 28.76], [-5.57, -7.28, 28.0], [-2.92, -6.74, 27.99], [-7.43, -5.39, 27.24], [-4.8, -4.79, 25.93], [-6.97, -7.55, 25.74], [-2.19, -4.32, 24.44], [-2.94, -6.76, 23.39], [-5.54, -7.37, 23.5], [-4.8, -4.86, 23.02], [-2.24, -4.21, 21.68], [-4.49, -6.75, 21.12]], "relaxed_positions_A": [[-6.36, -3.23, 7.45], [-4.77, -4.85, 8.16], [-6.36, -4.84, 10.06], [-4.77, -6.46, 10.99], [-6.36, -3.23, 12.85], [-4.77, -4.84, 13.78], [-6.36, -4.85, 15.66], [-4.78, -6.46, 16.57], [-6.32, -6.45, 18.43], [-4.77, -4.85, 19.72], [-6.36, -0.0, 7.45], [-4.77, -1.62, 8.16], [-6.36, -1.62, 10.06], [-4.77, -3.23, 10.99], [-6.36, 0.0, 12.85], [-4.77, -1.61, 13.78], [-6.36, -1.61, 15.65], [-4.76, -3.23, 16.57], [-6.31, -3.26, 18.37], [-4.8, -1.58, 19.4], [-0.0, -0.0, 7.45], [-4.77, 1.61, 8.16], [-6.36, 1.61, 10.06], [-4.77, 0.0, 10.99], [-6.36, 3.23, 12.85], [-4.77, 1.61, 13.78], [-6.36, 1.62, 15.65], [-4.76, 0.0, 16.56], [-6.35, 0.06, 18.4], [-4.75, 1.63, 19.48], [-3.18, -3.23, 7.45], [-7.95, -1.62, 8.16], [-3.18, -4.84, 10.06], [-7.95, -3.23, 10.99], [-3.18, -3.23, 12.85], [-1.59, -4.84, 13.78], [-3.18, -4.84, 15.66], [-7.95, -3.23, 16.56], [-3.23, -6.42, 18.37], [-7.89, -1.64, 19.19], [-3.18, -0.0, 7.45], [-1.59, -1.62, 8.16], [-3.18, -1.62, 10.06], [-1.59, -3.23, 10.99], [-3.18, 0.0, 12.85], [-1.59, -1.61, 13.78], [-3.18, -1.62, 15.65], [-1.6, -3.22, 16.58], [-3.22, -3.23, 18.43], [-1.61, -1.64, 19.48], [-6.36, -6.46, 7.45], [-4.77, -8.08, 8.16], [-3.18, 1.61, 10.06], [-1.59, 0.0, 10.99], [-6.36, -6.46, 12.85], [-4.77, -8.07, 13.78], [-6.36, -8.07, 15.65], [-1.6, -0.0, 16.56], [-3.18, 0.0, 18.42], [-4.74, -8.11, 19.4], [-3.18, -6.46, 7.45], [-7.95, -4.85, 8.16], [-3.18, -8.07, 10.06], [-7.95, -6.46, 10.99], [-3.18, -6.46, 12.85], [-7.95, -4.84, 13.78], [-3.18, -8.08, 15.65], [-7.94, -6.47, 16.58], [-6.37, 3.17, 18.4], [-8.01, -4.81, 19.19], [-7.29, -6.09, 32.98], [-4.83, 1.19, 32.36], [-1.21, -2.63, 32.39], [-0.4, -0.15, 32.55], [-3.1, -0.28, 30.25], [-6.39, 1.72, 30.36], [-3.73, -9.09, 28.88], [-1.33, -1.86, 28.11], [-5.04, 1.91, 28.11], [-3.2, 0.02, 27.35], [-3.69, -9.22, 25.87], [-2.62, -2.14, 25.83], [-7.41, -5.37, 24.53], [-5.08, 1.88, 23.57], [-1.31, -1.9, 23.55], [-3.73, -9.14, 22.78], [-7.36, -5.54, 21.75], [-6.36, 1.61, 21.16], [-3.05, -0.71, 32.98], [-3.77, -3.11, 32.36], [-6.51, -3.7, 32.39], [-5.7, -1.22, 32.55], [-2.04, -4.59, 30.25], [-5.33, -2.59, 30.36], [-5.85, -0.48, 28.88], [-6.63, -2.94, 28.11], [-3.98, -2.4, 28.11], [-2.14, -4.28, 27.35], [-5.84, -0.62, 25.88], [-7.97, -3.24, 25.8], [-3.2, 0.01, 24.55], [-4.03, -2.37, 23.62], [-6.62, -2.95, 23.52], [-5.83, -0.55, 22.78], [-3.18, -0.02, 21.69], [-5.06, -2.94, 21.18], [-1.99, -5.02, 32.98], [-2.71, -7.42, 32.36], [-5.45, -8.01, 32.39], [-4.64, -5.53, 32.55], [-7.34, -5.66, 30.25], [-4.27, -6.89, 30.36], [-4.79, -4.79, 28.88], [-5.57, -7.24, 28.11], [-2.92, -6.7, 28.11], [-7.44, -5.36, 27.35], [-4.76, -4.92, 25.97], [-6.96, -7.56, 25.84], [-2.14, -4.3, 24.54], [-2.94, -6.75, 23.54], [-5.53, -7.34, 23.6], [-4.79, -4.85, 23.05], [-2.2, -4.2, 21.76], [-4.49, -6.76, 21.18]], "largest_force_eV_per_A": 0.037}, "run_times": ["structure search with the learned potential PET-MAD and D3 (124 atoms): 268 s on 16 vCPUs (AMD EPYC).", "r²SCAN+rVV10 relaxation of a slab in our DFT code, 5 runs (54 to 124 atoms): 74 to 803 s each on 16 vCPUs (AMD EPYC, Intel Xeon).", "r²SCAN+rVV10 single point of a slab in our DFT code, 2 runs (124 atoms): 142 to 237 s each on 60 vCPUs (Intel Xeon).", "r²SCAN+rVV10 single point of a slab in our DFT code, 3 runs (54 to 70 atoms): 74 to 101 s each on 16 vCPUs (AMD EPYC)."]}